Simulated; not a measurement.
{"material": "amorphous SiO₂/largely crystalline HfO₂ with an oxide layer of Ra, at 3.6×10¹⁴ cations/cm²", "family": "thinner and thicker dipole layers between amorphous silica and largely crystalline hafnia", "design": {"dopant": "Ra", "codopant": null, "share": 50, "cations": 4}, "added_cations_1e14_per_cm2": {"Ra": 3.63}, "method": "Learned potentials made this structure. NEP89 quenched the two films, and PET-MAD relaxed them, and then, with every mass set to 25 u, melted the middle of the stack at 5000 K, held it at 3200 K for 4.5 ps, cooled it to 1400 K in 9 ps and then to 100 K, and relaxed it. r²SCAN at 500 eV (PAW, Γ point, dipole correction) then relaxed it for up to 12 steps, towards 0.12 eV/Å. Atoms tagged 0 stayed where the potentials put them, and those tagged 2 moved as one body. The undoped stacks' and crystalline oxides' values were calculated beforehand in the DFT code, with the same PAW files. A threshold shift is the vacuum step of a blank, which is the same stack with a layer of HfO₂, less this stack's. The blank's layer has as many cations as this one. What HSE06 adds to the blank is taken from a blank with eight. No cell was tested for whether bonds still join the silica to the hafnia.", "check_against_measurements": "At this dose the method failed its check. With La, Al and Y, mean shifts from the blank were 0.165 V off, where predicting no shift gives 0.166, though the three came out in the measured order. From the stack with no layer, which wasn't the check's zero, they were 0.05 V off. The measured values were interpolated or scaled from other doses, and the other elements and quantities are unchecked at this one. No measured shift was compared for Ra.", "limits": "There is no silicon channel, gate metal or fixed charge, and the layer was put at the interface by hand. The potentials have no explicit long-range electrostatics. PET-MAD's energies favour large dipoles more than r²SCAN's do, so it probably exaggerates differences between layers. The slab's free faces can set its gap. The melt's height is fixed by an assumed volume for each oxide, which the added thickness mostly repeats.", "note": "This is one small glass. Its step scatters from glass to glass by 0.6 to 1.2 V, depending on the layer, so only the mean of many is a prediction. A state's shares are as the DFT code divides it among the atoms, and another division would give other shares.", "zero_of_the_shifts": "The blank only adds HfO₂ to HfO₂, which should shift nothing, yet its vacuum step lies 0.21 ± 0.05 V from that of the stack with no layer, for an unknown cause. So the zero of these shifts is unsure by about that much, and those from the blank were mostly more negative than the measured ones.", "threshold_shift_of_all_cells_V": {"mean": -0.875, "standard_error": 0.082, "cells": 128, "mean_from_the_stack_with_no_layer": -0.662}, "r2SCAN": {"vacuum_step_hafnia_less_silica_eV": -2.339, "slab_gap_eV": 3.037, "highest_filled_state_shares": {"O": 0.9, "Si": 0.05, "Hf": 0.0, "Ra": 0.04}, "lowest_empty_state_shares": {"O": 0.39, "Si": 0.0, "Hf": 0.61, "Ra": 0.0}, "threshold_shift_V": 0.607, "largest_force_left_eV_per_angstrom": 0.15, "dopants": {"Ra": {"effective_coordination_number": 5.17, "oxygen_bond_angstrom": 2.728, "share_of_its_oxygens_on_Si": 0.61, "share_of_its_oxygens_on_Hf": 0.56}}, "Si_O_Si_bridges": 44, "oxygens_on_one_Si": 8, "O_O_bonds": 0}, "structure_from_the_learned_potentials": {"cell_angstrom": [10.5, 10.5, 28.0], "elements": "O O O O Si O O Si Si Si O O Si O O O O Si Si O O O O O Si Si O Si O O O O O Si Si Si O Si Si Si Si O O O O O O Si O O O O O O O O O O Si Si Si O O Si O O Si O O O Si O O O O O Hf O O Hf O O O O Hf O O O O O O O Hf O Hf O Hf O O Hf O O Hf Hf Hf Hf O Hf Hf O O Hf O O Hf O O O O O O Hf Hf O Hf O O O O O Hf Hf Hf O O Hf O Hf O O Hf O O O Ra O O Ra O Ra O Ra", "tags": "10110100000110001001000101100101011111111000110110010101111011101001000121111222212212211111221112221112111221121212212121112112121222221221122211111111", "positions_angstrom": [[1.755, 6.668, 12.941], [8.428, 9.501, 7.34], [1.492, 2.629, 9.292], [4.14, 2.903, 14.895], [6.46, 1.243, 5.864], [7.277, 7.894, 12.376], [7.334, 5.438, 5.581], [0.918, 10.482, 6.378], [5.293, 10.36, 8.108], [8.407, 6.592, 6.039], [3.147, 2.494, 5.947], [9.892, 7.874, 12.608], [6.656, 7.74, 10.851], [2.041, 4.934, 5.917], [6.105, 4.55, 7.83], [6.341, 0.931, 7.456], [5.148, 10.4, 9.698], [0.314, 2.493, 8.191], [7.405, 8.448, 8.036], [1.099, 10.332, 10.196], [0.814, 1.424, 7.1], [8.409, 8.034, 5.209], [5.873, 8.886, 7.647], [4.475, 5.157, 10.121], [0.693, 5.272, 6.785], [4.138, 9.37, 10.434], [3.348, 10.19, 11.586], [3.574, 0.929, 5.992], [9.287, 2.164, 8.584], [4.955, 2.876, 9.968], [3.861, 0.274, 7.468], [3.048, 8.832, 9.341], [2.281, 0.068, 5.48], [1.442, 9.124, 9.135], [5.4, 3.673, 14.152], [0.86, 7.895, 13.296], [8.622, 5.602, 12.32], [0.522, 6.302, 9.507], [8.963, 2.489, 10.23], [8.568, 7.095, 13.025], [1.711, 0.013, 11.701], [7.872, 6.982, 7.531], [10.147, 10.115, 5.429], [5.003, 0.852, 5.194], [5.1, 8.183, 11.017], [0.688, 7.866, 9.826], [0.218, 3.897, 7.45], [8.282, 5.346, 10.705], [1.429, 1.359, 12.478], [9.927, 5.966, 6.014], [1.153, 6.205, 8.012], [6.915, 6.185, 10.475], [7.592, 0.254, 5.203], [1.341, 9.373, 12.842], [3.555, 4.084, 7.958], [7.972, 3.812, 10.335], [4.95, 4.06, 12.599], [9.463, 5.927, 9.756], [1.349, 3.611, 10.565], [6.264, 4.364, 6.199], [4.297, 3.877, 11.14], [8.522, 1.326, 11.155], [1.36, 5.219, 10.364], [4.898, 4.13, 8.871], [10.33, 3.236, 11.049], [6.743, 2.852, 5.749], [3.355, 4.049, 6.332], [2.722, 3.477, 11.471], [0.94, 9.397, 7.582], [4.732, 4.597, 5.643], [8.635, 9.6, 5.731], [7.436, 8.542, 9.67], [4.517, 9.464, 20.991], [8.451, 7.193, 14.642], [8.423, 9.312, 16.892], [5.708, 2.493, 17.37], [9.533, 4.344, 17.124], [7.286, 0.718, 22.75], [1.988, 9.462, 20.785], [0.746, 2.464, 22.373], [7.286, 7.72, 22.762], [0.376, 6.354, 17.304], [7.286, 4.213, 22.757], [4.843, 4.218, 22.799], [4.626, 0.759, 17.65], [4.843, 7.712, 22.802], [4.522, 2.466, 20.986], [8.412, 7.791, 19.178], [8.441, 0.636, 19.043], [8.205, 4.19, 19.076], [3.138, 4.198, 19.095], [8.725, 2.395, 17.178], [5.991, 2.465, 22.379], [9.765, 9.464, 20.994], [4.426, 4.103, 16.833], [2.933, 5.79, 16.84], [7.275, 2.324, 18.671], [4.844, 0.717, 22.802], [7.237, 5.973, 20.802], [5.99, 9.464, 22.383], [0.451, 9.021, 17.325], [3.1, 2.355, 17.133], [9.674, 0.474, 17.128], [0.741, 5.965, 22.375], [1.921, 2.489, 18.711], [1.778, 9.675, 18.727], [0.607, 7.87, 15.003], [3.403, 7.714, 21.27], [5.986, 5.965, 22.383], [0.605, 3.998, 18.406], [6.791, 2.976, 14.228], [8.65, 7.716, 21.284], [10.187, 4.158, 15.369], [7.236, 9.466, 20.798], [7.107, 6.154, 18.711], [4.52, 5.966, 20.983], [10.098, 4.218, 22.804], [8.306, 6.023, 17.034], [2.039, 7.718, 22.749], [0.646, 0.914, 18.473], [9.766, 5.968, 20.99], [1.839, 5.735, 18.616], [7.05, 9.392, 18.569], [3.14, 0.738, 19.201], [3.406, 4.216, 21.267], [5.952, 7.748, 18.348], [5.914, 0.638, 19.134], [1.993, 2.467, 20.785], [3.312, 8.244, 14.959], [2.039, 4.211, 22.742], [2.217, 7.824, 16.403], [3.408, 0.715, 21.268], [8.654, 4.217, 21.282], [10.099, 0.716, 22.802], [9.769, 2.468, 20.99], [0.745, 9.462, 22.374], [2.418, 7.685, 18.807], [8.656, 0.716, 21.279], [2.039, 0.712, 22.738], [5.652, 5.027, 18.012], [9.497, 7.626, 16.404], [1.99, 5.971, 20.789], [10.097, 7.713, 22.806], [7.242, 2.47, 20.796], [2.576, 0.594, 14.701], [5.849, 9.993, 16.842], [3.034, 9.694, 17.174], [1.873, 4.554, 14.041], [5.24, 5.024, 15.152], [9.029, 2.135, 13.544], [0.019, 0.841, 15.478], [5.763, 7.709, 15.215]]}, "structure_after_r2SCAN": {"cell_angstrom": [10.5, 10.5, 28.0], "elements": "O O O O Si O O Si Si Si O O Si O O O O Si Si O O O O O Si Si O Si O O O O O Si Si Si O Si Si Si Si O O O O O O Si O O O O O O O O O O Si Si Si O O Si O O Si O O O Si O O O O O Hf O O Hf O O O O Hf O O O O O O O Hf O Hf O Hf O O Hf O O Hf Hf Hf Hf O Hf Hf O O Hf O O Hf O O O O O O Hf Hf O Hf O O O O O Hf Hf Hf O O Hf O Hf O O Hf O O O Ra O O Ra O Ra O Ra", "tags": "10110100000110001001000101100101011111111000110110010101111011101001000121111222212212211111221112221112111221121212212121112112121222221221122211111111", "positions_angstrom": [[1.414, 6.279, 12.975], [8.428, 9.501, 7.34], [1.524, 2.59, 9.246], [3.766, 2.714, 14.733], [6.46, 1.243, 5.864], [7.215, 7.783, 12.349], [7.334, 5.438, 5.581], [0.918, 10.482, 6.378], [5.293, 10.36, 8.108], [8.407, 6.592, 6.039], [3.147, 2.494, 5.947], [9.795, 7.926, 12.634], [6.623, 7.683, 10.8], [2.041, 4.934, 5.917], [6.105, 4.55, 7.83], [6.341, 0.931, 7.456], [5.13, 10.39, 9.696], [0.314, 2.493, 8.191], [7.405, 8.448, 8.036], [1.061, 10.267, 10.207], [0.814, 1.424, 7.1], [8.409, 8.034, 5.209], [5.873, 8.886, 7.647], [4.445, 5.117, 10.146], [0.693, 5.272, 6.785], [4.116, 9.349, 10.408], [3.331, 10.164, 11.568], [3.574, 0.929, 5.992], [9.287, 2.164, 8.584], [4.968, 2.85, 9.932], [3.861, 0.274, 7.468], [3.025, 8.805, 9.32], [2.281, 0.068, 5.48], [1.416, 9.086, 9.128], [5.205, 3.184, 14.05], [0.78, 7.673, 13.273], [8.645, 5.553, 12.172], [0.508, 6.267, 9.489], [8.956, 2.442, 10.219], [8.539, 6.988, 12.93], [1.676, -0.158, 11.714], [7.872, 6.982, 7.531], [10.147, 10.115, 5.429], [5.003, 0.852, 5.194], [5.073, 8.137, 10.942], [0.661, 7.827, 9.828], [0.218, 3.897, 7.45], [8.26, 5.295, 10.586], [1.279, 1.104, 12.58], [9.927, 5.966, 6.014], [1.153, 6.205, 8.012], [6.888, 6.14, 10.377], [7.592, 0.254, 5.203], [1.478, 9.041, 12.745], [3.555, 4.084, 7.958], [7.962, 3.758, 10.273], [4.899, 3.952, 12.599], [9.446, 5.871, 9.645], [1.341, 3.565, 10.504], [6.264, 4.364, 6.199], [4.274, 3.799, 11.123], [8.47, 1.222, 11.035], [1.341, 5.166, 10.319], [4.898, 4.13, 8.871], [10.346, 3.146, 11.025], [6.743, 2.852, 5.749], [3.355, 4.049, 6.332], [2.7, 3.367, 11.406], [0.94, 9.397, 7.582], [4.732, 4.597, 5.643], [8.635, 9.6, 5.731], [7.443, 8.522, 9.672], [4.271, 8.893, 20.869], [8.446, 6.84, 14.538], [8.169, 8.776, 16.78], [5.523, 1.8, 17.114], [9.306, 3.77, 16.971], [7.04, 0.147, 22.629], [1.742, 8.891, 20.663], [0.5, 1.893, 22.251], [7.039, 7.149, 22.64], [0.316, 5.835, 17.05], [7.039, 3.642, 22.635], [4.596, 3.647, 22.677], [4.418, 0.154, 17.556], [4.596, 7.141, 22.68], [4.275, 1.895, 20.864], [8.199, 7.222, 19.083], [8.172, 0.101, 18.955], [8.103, 3.626, 18.999], [2.927, 3.628, 19.011], [8.465, 1.843, 17.082], [5.744, 1.894, 22.258], [9.518, 8.893, 20.872], [4.303, 3.517, 16.726], [2.918, 5.237, 16.771], [7.008, 1.829, 18.523], [4.597, 0.146, 22.68], [6.99, 5.402, 20.68], [5.743, 8.893, 22.261], [0.089, 8.491, 17.446], [2.944, 1.791, 17.026], [9.478, -0.079, 17.112], [0.494, 5.394, 22.254], [1.73, 1.93, 18.575], [1.552, 9.101, 18.617], [0.554, 7.711, 14.985], [3.156, 7.143, 21.149], [5.739, 5.394, 22.261], [0.472, 3.45, 18.127], [6.282, 2.059, 13.916], [8.403, 7.145, 21.162], [9.774, 3.523, 15.2], [6.989, 8.895, 20.676], [6.937, 5.541, 18.586], [4.273, 5.396, 20.861], [9.852, 3.647, 22.682], [8.16, 5.52, 16.921], [1.793, 7.147, 22.627], [0.434, 0.379, 18.461], [9.519, 5.397, 20.868], [1.708, 5.188, 18.432], [6.819, 8.806, 18.436], [2.934, 0.164, 19.089], [3.159, 3.645, 21.146], [5.769, 7.086, 18.201], [5.684, 0.079, 19.035], [1.746, 1.896, 20.663], [3.338, 7.62, 14.859], [1.793, 3.64, 22.62], [2.178, 7.284, 16.225], [3.161, 0.144, 21.146], [8.407, 3.646, 21.161], [9.852, 0.145, 22.68], [9.522, 1.897, 20.868], [0.498, 8.891, 22.253], [2.272, 7.129, 18.732], [8.41, 0.145, 21.158], [1.792, 0.142, 22.617], [5.606, 4.136, 18.115], [9.384, 7.156, 16.34], [1.743, 5.4, 20.667], [9.85, 7.142, 22.684], [6.995, 1.899, 20.674], [2.589, 0.184, 14.648], [5.584, 9.32, 16.791], [2.746, 9.151, 17.018], [1.44, 3.941, 13.84], [5.483, 4.332, 15.252], [8.727, 1.352, 13.538], [-0.073, 0.296, 15.546], [5.794, 7.073, 15.139]]}, "run_times": ["melt and quench of 2 cells with the learned potential PET-MAD, 64 runs (152 atoms): 1,861 to 4,522 s each on 4 vCPUs (AMD EPYC, Intel Xeon).", "r²SCAN relaxation, 128 runs (152 atoms): 225 to 1,373 s each on 16 vCPUs (AMD EPYC, Intel Xeon).", "HSE06 single point, 4 runs (152 atoms): 377 to 443 s each on 16 vCPUs (AMD EPYC)."]}